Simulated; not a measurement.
{"formula": "Ba2Pd5As4", "space_group": "Fmmm", "property": "orbital make-up of the electronic states", "method": {"name": "r²SCAN, with Löwdin's projections of the states", "program": "our DFT code", "known_error": "In our tests on 61 crystals, our DFT code and VASP agreed within 0.05 eV on a centre and 1 point on a share nine times in ten, but another choice of orbitals often changes a share by 10 to 60% of itself, and typically moves a centre by 0.1 eV, or by 0.3 for an early metal's d and 0.7 for a metal's p."}, "notes": ["Our DFT code projects the states on free atoms' orbitals, made orthogonal by Löwdin's method, and our own script averages over energy, so counts and shares are approximate.", "A shell's centre is the mean energy of the middle 80% of its filled states, over all its element's atoms, and its marks are the means around their 10% and 90% points. Its count includes its share of the bonds, so a formally empty shell has one too.", "Energies are from the Fermi level, and states are counted down to −12 eV, or −17 for Ba 5p, As 4s and As 4p. A shell may have gaps between its marks, so its centre is a mean and needn't be a level. Weight in a distant band can pull a mark far out, and the centre too.", "Densities of states are of both spins, and are converged to about 5%, except beside narrow peaks and in dips. Those at the Fermi level are averaged over about 0.1 eV, so beside a steep edge they take in its tail.", "The rest of the states lies in shells that aren't named, such as most elements' outer s, or in no orbital, as between the atoms. Most metals' empty p shells aren't projected on, so their neighbours' counts and shares take in part of that weight.", "The empty d shell of Ba is projected on for the shares, and not for the counts.", "The d shell of Ba is wide enough to take in part of the neighbours' states, so its weight at the Fermi level can be too high.", "These states are calculated without spin–orbit coupling, which would split Ba 5p."], "values": {"filled_shells": {"Ba 5p": {"electrons_per_atom": 6.0, "centre_eV": -13.9, "lower_mark_eV": -14.2, "upper_mark_eV": -13.3}, "Pd 4d": {"electrons_per_atom": 9.3, "centre_eV": -3.22, "lower_mark_eV": -5.1, "upper_mark_eV": -1.5}, "As 4s": {"electrons_per_atom": 1.7, "centre_eV": -11.42, "lower_mark_eV": -12.4, "upper_mark_eV": -5.9}, "As 4p": {"electrons_per_atom": 3.8, "centre_eV": -3.53, "lower_mark_eV": -5.7, "upper_mark_eV": -0.5}}, "states_at_the_fermi_level_per_eV_per_atom": 0.38, "mean_states_per_eV_per_atom_in_ranges_from_the_fermi_level": {"−1.5 to 0 eV": 0.61, "−0.3 to 0 eV": 0.52, "0 to 0.3 eV": 0.32, "0 to 1.5 eV": 0.39}, "shares_at_the_fermi_level_percent": {"As 4p": 48, "Pd 4d": 30, "Ba 5d": 12, "As 4s": 3, "the rest": 7}, "states_at_the_fermi_level_per_eV_per_atom_of_its_element": {"Ba 5d": 0.26, "Pd 4d": 0.25, "As 4s": 0.032, "As 4p": 0.51}}, "structure": {"cell": {"a": 6.066, "b": 11.115, "c": 14.145}, "sites": [["Ba", "8i", 0, 0, 0.3558], ["Pd", "4a", 0, 0, 0], ["Pd", "8e", 0.25, 0.25, 0], ["Pd", "8f", 0.25, 0.25, 0.25], ["As", "16m", 0, 0.1596, 0.1246]], "relaxed_in": "r²SCAN", "starting_structure": "a calculated one from the Alexandria database"}, "ground_state": {"method": "r²SCAN", "program": "our DFT code", "energy_above_hull_meV_per_atom": 64, "magnetic_order": "none"}, "notes_on_the_results": {"notes": ["Within 1.5 eV of the Fermi level the density of states, per eV and atom and averaged over about 0.1 eV, is highest (0.83) at −1.05 eV. It stays above half of that from −1.43 to −0.03 eV. Within 1.5 eV of the Fermi level it is lowest (0.20) at +0.35 eV."]}, "run_times": {"this_property": ["Our DFT code, r²SCAN single point with density of states, 2 runs (11 atoms, 7×7×7 k-mesh, 13×13×13 k-mesh for the density of states): 47 to 57 s each on 16 vCPUs (AMD EPYC).", "Of these, the runs added for the analysis of the shells (methods run: r²SCAN) used 15 vCPU-minutes.", "Of these, the runs added for the analysis of the Fermi level (methods run: r²SCAN) used 13 vCPU-minutes.", "A calculation may also rest on runs that weren't added for it."]}}